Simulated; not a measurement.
{"formula": "BaAgAl2", "space_group": "Cmcm", "property": "plasma frequency and Fermi velocity", "method": {"name": "r²SCAN", "program": "The DFT code and BoltzTraP2 26.3.1", "known_error": "In our tests on 28 metals, its plasma frequencies missed the measured ones by 13% in the median and were mostly too high, most of all in the magnets Fe and FeSn, at 1.7 and 2.6 times the measured."}, "notes": ["BoltzTraP2 interpolated the bands from 430 irreducible k-points. The sums over the Fermi surface are at 300 K, without spin–orbit coupling. The plasma frequency is Drude's, unscreened. All electrons are taken to have one mean free path λ, which isn't calculated. Correlations that make electrons heavier are left out."], "structure": {"cell": {"a": 4.383, "b": 12.587, "c": 7.574}, "sites": [["Ba", "4c", 0, 0.0421, 0.25], ["Ag", "4c", 0, 0.7684, 0.25], ["Al", "8f", 0, 0.315, 0.0663]], "relaxed_in": "r²SCAN", "starting_structure": "a calculated one from the Alexandria database"}, "values": {"plasma_frequency_eV": 4.04, "rms_fermi_velocity_1e5_m_per_s": 5.86, "resistivity_times_mean_free_path_1e-16_ohm_m2": 18.8, "lowest_plasma_frequency_eV": 3.25, "highest_plasma_frequency_eV": 4.5, "resistivity_times_mean_free_path_along_best_axis_1e-16_ohm_m2": 15.8, "resistivity_times_mean_free_path_along_worst_axis_1e-16_ohm_m2": 25.9}, "ground_state": {"method": "r²SCAN", "program": "dft", "energy_above_hull_meV_per_atom": 28, "magnetic_order": "none"}, "notes_on_the_results": {"notes": ["The plasma frequency is 4.50 eV along c, 4.27 along a and 3.25 along b, with a root mean square of 4.04. On their own k-mesh, these sums have 0.48 states per eV and atom at the Fermi level.", "The resistivity times λ is 15.8 × 10⁻¹⁶ Ω m² along c, 17.3 along a and 25.9 along b, with a harmonic mean of 18.8."]}, "run_times": {"this_property": ["r²SCAN single point with band energies (8 atoms, 240 k-points, bands at 83 k-points): 19 s on 4 vCPUs (AMD EPYC).", "r²SCAN single point with band energies, 4 runs (8 atoms, 240 k-points): from 8 s (bands at 192 k-points) to 11 s (bands at 430 k-points) on 16 vCPUs (AMD EPYC), summing to 37 s.", "BoltzTraP2, band interpolation and Boltzmann transport, 3 runs (8 atoms, 5 bands): from 5 s (83 irreducible k-points) to 9 s (192 irreducible k-points) on 4 vCPUs (Intel Xeon), summing to 19 s.", "Together these used 12 vCPU-minutes."]}}